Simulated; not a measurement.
{"formula": "Fr3MoF8", "space_group": "I-42m", "property": "Bader charges", "method": {"name": "r²SCAN+U (U = 2.7 eV on Mo), with Bader's analysis of the density", "program": "our DFT code", "known_error": "In our tests on over 100 crystals, our DFT code's and VASP's mean charges of an element differed by 0.01 e in the median, and by about 0.3 e at most, in perchlorates, where our DFT code's match a calculation with all the electrons."}, "notes": ["A Bader charge is not an oxidation state: in a salt it's usually smaller, and in an alloy it also counts how the atoms share the space.", "Our own script averages the atoms' charges, and gives any maximum of the density on a bond between two like atoms of a non-metal or metalloid to those atoms.", "The values leave out spin–orbit coupling.", "The remaining notes are on the crystal's structure and ground state.", "Nearly all the compounds of Fr from which the hull is built are copies of like elements' compounds, so a missing competing phase is likelier than usual.", "The gap in r²SCAN+U may be too narrow, but a U on Mo or W can also open a gap in a crystal that is really a metal.", "r²SCAN+U can choose the wrong magnetic order, or give one to a crystal that really has none.", "A U can give moments to a compound with one d electron that really has none, as it does the metal SrVO₃, and VO₂, whose ions really pair."], "caution": "The crystal's structure or ground state is in some doubt; see the notes after the results.", "structure": {"cell": {"a": 7.264, "c": 9.186}, "sites": [["Fr", "2a", 0, 0, 0], ["Fr", "4d", 0, 0.5, 0.25], ["Mo", "2b", 0, 0, 0.5], ["F", "8i", 0.1137, 0.1137, 0.3244], ["F", "8i", 0.1879, 0.1879, 0.5649]], "relaxed_in": "r²SCAN+U (U = 2.7 eV on Mo)", "starting_structure": "a guess, made by putting other elements into another crystal's structure, with its cell estimated from like compounds, by learned potentials and a fit to DFT's volumes"}, "values": {"mean_charges_e": {"Fr": 0.95, "Mo": 2.96, "F": -0.73}, "mean_basin_volumes_Å3": {"Fr": 39.9, "Mo": 8.5, "F": 14.3}}, "ground_state": {"method": "r²SCAN+U", "program": "our DFT code", "energy_above_hull_meV_per_atom": 0, "magnetic_order": "ferromagnetic", "kind_of_order_is_decided_in_this_method": false}, "notes_on_the_results": {"notes": ["The remaining notes are on the crystal's structure and ground state.", "The magnetic order is undecided, since the lowest states are too close to rank with confidence.", "The gap depends on the order: in r²SCAN+U and on the same k-points, another state, with opposed spins and no net moment, has a gap that is 0.11 eV wider."]}, "run_times": {"this_property": ["Our DFT code, r²SCAN+U single point with Bader charges (12 atoms, 192 k-points, spin-polarised): 2.3 min on 4 vCPUs (Intel Xeon)."]}}